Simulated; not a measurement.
{"material": "amorphous SiO₂/largely crystalline HfO₂ with an oxide layer of 50% Pr and 50% Zr", "family": "dipole layers between amorphous silica and largely crystalline hafnia", "design": {"dopant": "Zr", "codopant": "Pr", "share": 50}, "added_cations_1e14_per_cm2": {"Pr": 3.63, "Zr": 3.63}, "method": "Learned potentials made this structure. NEP89 quenched the two films, and PET-MAD relaxed them, and then, with every mass set to 25 u, melted the middle of the stack at 5000 K, held it at 3200 K for 4.5 ps, cooled it to 1400 K in 9 ps and then to 100 K, and relaxed it. r²SCAN in our DFT code at 500 eV (PAW, Γ point, dipole correction) then relaxed it for up to 12 steps, towards 0.12 eV/Å. Atoms tagged 0 stayed where the potentials put them, and those tagged 2 moved as one body. The undoped stacks' and crystalline oxides' values were calculated beforehand in our DFT code, with the same PAW files. A threshold shift is the vacuum step of a blank, which is the same stack with a layer of HfO₂, less this stack's. The learned potential is poor for open 4f shells, so it melted La in place of Pr, and only the DFT relaxation tells the two apart. There Pr is trivalent, with its 4f electrons held in the core, so their levels are left out of the gap.", "check_against_measurements": "This method missed its check: for six elements, differences between mean shifts were 0.32 V off, where 0.25 was allowed and predicting no change gives 0.44. That supports a large change's direction, and not its size. The other quantities are unchecked. No measured shift was compared for Pr. No measured shift was compared for Zr.", "limits": "There is no silicon channel, gate metal or fixed charge, and the layer was put at the interface by hand. The potentials have no explicit long-range electrostatics. PET-MAD's energies favour large dipoles more than r²SCAN's do, so it probably exaggerates differences between layers. The slab's free faces can set its gap. The melt's height is fixed by an assumed volume for each oxide, which the added thickness mostly repeats.", "note": "This is one small glass. Its step scatters from glass to glass by 0.6 to 1.2 V, depending on the layer, so only the mean of many is a prediction. A state's shares are as our DFT code divides it among the atoms, and another division would give other shares.", "caution": "Some of these results are doubtful; see the notes after them.", "zero_of_the_shifts": "The blank only adds HfO₂ to HfO₂, which should shift nothing, yet its vacuum step lies 0.26 ± 0.05 V from that of the stack with no layer, for an unknown cause. So the zero of these shifts is unsure by about that much, and those from the blank were mostly more negative than the measured ones.", "threshold_shift_of_all_cells_V": {"mean": -0.477, "standard_error": 0.066, "cells": 127, "mean_from_the_stack_with_no_layer": -0.214}, "r2SCAN": {"vacuum_step_hafnia_less_silica_eV": 0.244, "slab_gap_eV": 3.829, "highest_filled_state_shares": {"Si": 0.0, "O": 0.96, "Hf": 0.04, "Pr": 0.0, "Zr": 0.0}, "lowest_empty_state_shares": {"Si": 0.27, "O": 0.68, "Hf": 0.0, "Pr": 0.03, "Zr": 0.01}, "threshold_shift_V": -1.51, "largest_force_left_eV_per_angstrom": 1.061, "dopants": {"Pr": {"effective_coordination_number": 5.75, "oxygen_bond_angstrom": 2.417, "share_of_its_oxygens_on_Si": 0.62, "share_of_its_oxygens_on_Hf": 0.29}, "Zr": {"effective_coordination_number": 5.14, "oxygen_bond_angstrom": 2.07, "share_of_its_oxygens_on_Si": 0.11, "share_of_its_oxygens_on_Hf": 0.67}}, "Si_O_Si_bridges": 43, "oxygens_on_one_Si": 10, "O_O_bonds": 0}, "structure_from_the_learned_potentials": {"cell_angstrom": [10.5, 10.5, 29.0], "elements": "Si O Si O O O O O O Si O O Si O O O Si O O O Si O O O Si O O O O O Si O Si Si Si Si Si Si O O O O O Si Si O O O Si O O Si O Si Si O O Si O Si O O O O Si O O O O O Si O O O O Hf O O O O Hf O O Hf O Hf Hf O O O O O Hf O Hf O Hf O Hf Hf Hf O Hf O Hf O Hf O Hf O O Hf O O Hf O Hf O O O O O O Hf Hf Hf Hf O O O O Hf O O O O O O O O O Hf O O O O O O O O Pr Zr O Zr Zr Pr O O Zr Pr Pr O O O O O", "tags": "1101011001111011100000001111101011110001110010010010100110011011100100011222211212221212111121121112121222112221121122111211122112222222111122121111111111111111111111", "positions_angstrom": [[8.993, 4.135, 12.453], [0.768, 4.179, 16.304], [9.562, 9.841, 6.351], [0.354, 7.199, 11.83], [8.583, 8.67, 5.743], [2.601, 3.904, 11.713], [2.029, 8.498, 13.493], [3.155, 3.699, 7.906], [9.185, 4.072, 5.646], [3.444, 5.247, 11.335], [3.553, 10.23, 10.142], [1.202, 8.843, 9.896], [7.378, 7.915, 9.61], [2.905, 9.26, 7.639], [8.944, 8.13, 10.126], [6.022, 3.859, 9.732], [2.72, 9.048, 9.249], [1.441, 1.63, 7.342], [7.373, 2.01, 5.826], [2.531, 6.176, 7.356], [7.741, 3.559, 6.277], [5.068, 5.57, 7.636], [2.299, 7.861, 5.416], [6.284, 1.317, 8.097], [10.38, 8.431, 10.874], [1.285, 2.94, 9.628], [8.542, 8.63, 13.694], [7.719, 4.799, 11.69], [7.4, 1.873, 10.384], [8.574, 0.166, 7.368], [7.302, 1.756, 12.041], [7.752, 3.458, 7.933], [4.729, 9.036, 10.655], [6.853, 2.6, 9.034], [6.418, 5.063, 10.769], [7.433, 8.328, 14.88], [7.122, 0.737, 6.841], [2.515, 6.272, 5.739], [0.587, 4.054, 7.362], [6.775, 6.468, 10.047], [5.057, 5.221, 11.727], [3.341, 5.449, 9.758], [2.121, 0.061, 5.438], [1.067, 1.28, 5.773], [9.064, 10.041, 13.081], [4.037, 5.784, 5.262], [10.129, 0.573, 5.439], [3.851, 7.952, 9.746], [3.575, 5.255, 8.191], [0.416, 9.106, 6.863], [9.326, 4.568, 13.955], [7.108, 8.424, 6.442], [10.399, 4.173, 11.576], [5.492, 5.781, 6.076], [1.964, 9.177, 6.313], [5.915, 2.287, 12.694], [4.545, 9.048, 12.233], [1.657, 3.068, 8.078], [7.347, 8.009, 8.002], [1.166, 3.196, 11.206], [7.74, 0.239, 12.439], [6.373, 9.893, 6.283], [2.862, 6.454, 12.231], [1.02, 1.841, 12.027], [1.496, 7.043, 13.034], [0.985, 2.749, 5.064], [1.237, 5.369, 5.191], [9.843, 0.33, 14.267], [6.233, 7.219, 5.81], [6.572, 4.59, 5.75], [0.334, 4.105, 5.761], [7.721, 0.99, 16.215], [2.537, 6.897, 18.342], [2.383, 8.179, 22.116], [0.62, 3.245, 23.931], [4.132, 7.065, 22.402], [5.878, 5.658, 21.917], [0.749, 7.043, 16.659], [4.163, 1.558, 20.248], [7.636, 0.438, 23.867], [5.87, 0.159, 19.789], [4.128, 3.249, 23.929], [0.626, 0.436, 23.873], [4.126, 1.814, 22.404], [8.257, 8.405, 16.286], [0.632, 7.062, 22.409], [9.385, 5.402, 19.756], [7.624, 3.248, 23.927], [7.671, 4.294, 20.086], [9.092, 4.136, 17.946], [9.34, 1.574, 18.273], [5.905, 4.084, 18.271], [9.374, 4.398, 23.504], [0.625, 9.509, 20.113], [5.843, 5.59, 19.777], [2.37, 0.402, 21.919], [9.488, 0.214, 19.848], [2.141, 9.402, 18.146], [7.572, 2.913, 18.647], [2.374, 4.397, 23.504], [2.318, 0.243, 19.736], [5.876, 2.93, 22.109], [0.7, 8.027, 18.555], [4.124, 5.689, 23.87], [0.622, 1.812, 22.402], [4.138, 8.497, 23.931], [7.603, 8.111, 18.501], [0.64, 6.776, 20.218], [5.877, 4.399, 23.498], [7.632, 8.498, 23.928], [5.882, 8.182, 22.107], [4.047, 8.482, 17.835], [0.599, 1.552, 20.226], [9.375, 5.658, 21.923], [2.51, 5.493, 19.796], [5.815, 1.538, 18.242], [9.385, 9.65, 23.5], [9.386, 8.18, 22.115], [4.118, 4.224, 20.109], [2.383, 1.822, 18.35], [7.667, 9.544, 19.939], [0.637, 8.495, 23.936], [1.198, 6.071, 14.264], [5.749, 0.343, 16.317], [4.176, 2.911, 18.62], [7.627, 1.814, 22.398], [5.885, 9.647, 23.499], [7.606, 6.826, 20.23], [4.15, 9.58, 19.669], [5.879, 0.405, 21.917], [7.623, 5.69, 23.876], [7.632, 7.065, 22.403], [4.129, 0.438, 23.872], [2.373, 2.926, 22.119], [9.38, 0.405, 21.912], [2.368, 5.654, 21.921], [6.853, 6.846, 14.632], [6.109, 9.517, 17.933], [4.158, 6.719, 20.333], [5.885, 7.024, 18.292], [0.626, 5.687, 23.881], [2.383, 9.647, 23.504], [7.594, 1.592, 20.235], [9.374, 2.932, 22.11], [3.785, 7.196, 16.13], [0.688, 4.337, 19.529], [9.268, 6.83, 18.316], [4.043, 9.885, 16.449], [8.607, 2.564, 12.607], [9.594, 9.458, 18.108], [0.585, 2.68, 14.404], [4.445, 2.987, 14.128], [6.195, 9.379, 14.867], [9.426, 0.207, 16.451], [2.363, 5.744, 16.322], [4.638, 7.335, 14.08], [3.711, 4.732, 14.77], [2.877, 1.818, 13.948], [0.601, 2.906, 18.006], [2.456, 0.007, 12.558], [9.463, 5.891, 15.941], [10.167, 9.715, 11.871], [2.873, 4.392, 17.867], [6.291, 9.011, 10.191], [5.084, 2.157, 15.72], [0.422, 1.549, 16.322]]}, "structure_after_r2SCAN": {"cell_angstrom": [10.5, 10.5, 29.0], "elements": "Si O Si O O O O O O Si O O Si O O O Si O O O Si O O O Si O O O O O Si O Si Si Si Si Si Si O O O O O Si Si O O O Si O O Si O Si Si O O Si O Si O O O O Si O O O O O Si O O O O Hf O O O O Hf O O Hf O Hf Hf O O O O O Hf O Hf O Hf O Hf Hf Hf O Hf O Hf O Hf O Hf O O Hf O O Hf O Hf O O O O O O Hf Hf Hf Hf O O O O Hf O O O O O O O O O Hf O O O O O O O O Pr Zr O Zr Zr Pr O O Zr Pr Pr O O O O O", "tags": "1101011001111011100000001111101011110001110010010010100110011011100100011222211212221212111121121112121222112221121122111211122112222222111122121111111111111111111111", "positions_angstrom": [[9.175, 4.062, 12.428], [1.275, 4.368, 16.266], [9.562, 9.841, 6.351], [0.508, 7.12, 11.662], [8.583, 8.67, 5.743], [2.688, 3.936, 11.666], [2.11, 8.406, 13.455], [3.155, 3.699, 7.906], [9.185, 4.072, 5.646], [3.594, 5.239, 11.318], [3.556, 10.284, 10.058], [1.247, 8.735, 9.704], [7.425, 7.894, 9.613], [2.905, 9.26, 7.639], [9.011, 8.076, 10.057], [6.128, 3.796, 9.794], [2.772, 9.043, 9.228], [1.441, 1.63, 7.342], [7.373, 2.01, 5.826], [2.531, 6.176, 7.356], [7.741, 3.559, 6.277], [5.068, 5.57, 7.636], [2.299, 7.861, 5.416], [6.284, 1.317, 8.097], [10.49, 8.341, 10.728], [1.301, 2.902, 9.602], [9.024, 8.599, 13.715], [7.886, 4.749, 11.68], [7.561, 1.742, 10.284], [8.574, 0.166, 7.368], [7.599, 1.627, 11.937], [7.752, 3.458, 7.933], [4.778, 9.165, 10.604], [6.916, 2.557, 9.043], [6.572, 5.021, 10.801], [7.734, 8.086, 14.549], [7.122, 0.737, 6.841], [2.515, 6.272, 5.739], [0.587, 4.054, 7.362], [6.849, 6.436, 10.049], [5.191, 5.173, 11.731], [3.438, 5.474, 9.75], [2.121, 0.061, 5.438], [1.067, 1.28, 5.773], [9.436, 9.98, 12.982], [4.037, 5.784, 5.262], [10.129, 0.573, 5.439], [3.94, 7.998, 9.75], [3.575, 5.255, 8.191], [0.416, 9.106, 6.863], [9.526, 4.415, 13.935], [7.108, 8.424, 6.442], [10.551, 4.251, 11.51], [5.492, 5.781, 6.076], [1.964, 9.177, 6.313], [6.234, 2.152, 12.615], [4.574, 9.313, 12.174], [1.657, 3.068, 8.078], [7.347, 8.009, 8.002], [1.254, 3.216, 11.161], [8.068, 0.137, 12.391], [6.373, 9.893, 6.283], [3.069, 6.498, 12.159], [1.169, 1.904, 12.022], [1.627, 6.99, 12.889], [0.985, 2.749, 5.064], [1.237, 5.369, 5.191], [10.449, 0.204, 13.991], [6.233, 7.219, 5.81], [6.572, 4.59, 5.75], [0.334, 4.105, 5.761], [8.21, 0.814, 15.727], [3.001, 6.885, 18.062], [2.894, 8.113, 21.772], [1.131, 3.18, 23.588], [4.642, 7.0, 22.059], [6.388, 5.593, 21.574], [1.246, 7.125, 16.325], [4.689, 1.486, 19.882], [8.147, 0.373, 23.524], [6.374, 0.083, 19.476], [4.638, 3.184, 23.586], [1.137, 0.371, 23.53], [4.636, 1.749, 22.061], [8.289, 7.668, 16.0], [1.142, 6.997, 22.066], [9.895, 5.386, 19.462], [8.134, 3.183, 23.584], [8.171, 4.232, 19.836], [9.568, 4.131, 17.691], [9.808, 1.572, 17.93], [6.446, 4.033, 17.94], [9.885, 4.332, 23.161], [1.068, 9.495, 19.73], [6.321, 5.491, 19.472], [2.881, 0.336, 21.576], [9.933, 0.151, 19.477], [2.643, 9.393, 17.814], [8.084, 2.892, 18.392], [2.884, 4.332, 23.161], [2.84, 0.207, 19.387], [6.386, 2.864, 21.766], [1.171, 8.022, 18.208], [4.635, 5.624, 23.527], [1.132, 1.746, 22.059], [4.649, 8.432, 23.588], [8.025, 7.97, 18.133], [1.135, 6.75, 19.896], [6.388, 4.334, 23.155], [8.142, 8.432, 23.585], [6.393, 8.116, 21.764], [4.529, 8.453, 17.507], [1.079, 1.539, 19.822], [9.886, 5.592, 21.58], [3.042, 5.436, 19.496], [6.408, 1.454, 17.939], [9.896, 9.585, 23.157], [9.896, 8.114, 21.772], [4.651, 4.138, 19.791], [2.91, 1.789, 18.018], [8.186, 9.471, 19.537], [1.147, 8.429, 23.593], [1.304, 5.88, 13.981], [6.246, 0.282, 16.059], [4.718, 2.845, 18.24], [8.138, 1.748, 22.055], [6.395, 9.582, 23.156], [8.095, 6.753, 19.876], [4.644, 9.525, 19.344], [6.39, 0.34, 21.574], [8.134, 5.625, 23.533], [8.142, 7.0, 22.06], [4.639, 0.373, 23.529], [2.884, 2.86, 21.776], [9.891, 0.339, 21.569], [2.879, 5.588, 21.578], [7.046, 6.865, 13.761], [6.57, 9.436, 17.596], [4.646, 6.654, 20.014], [6.28, 6.955, 18.034], [1.136, 5.621, 23.538], [2.894, 9.582, 23.161], [8.13, 1.507, 19.92], [9.885, 2.867, 21.767], [4.311, 7.136, 15.848], [1.199, 4.315, 19.244], [9.794, 6.839, 18.049], [4.519, 9.861, 16.11], [8.875, 2.484, 12.383], [10.077, 9.455, 17.555], [1.458, 3.324, 14.209], [4.861, 2.902, 14.036], [6.597, 9.244, 14.656], [10.022, 0.4, 16.071], [2.827, 5.784, 16.197], [4.879, 7.554, 13.741], [3.698, 4.477, 14.557], [3.314, 1.773, 13.766], [1.074, 2.824, 17.831], [2.382, 0.021, 12.615], [9.912, 5.844, 15.789], [10.398, 9.659, 11.668], [3.489, 4.407, 17.605], [6.36, 9.014, 10.203], [5.413, 2.166, 15.714], [0.904, 1.85, 15.945]]}, "notes_on_the_results": {"known_limit": "Where our DFT code holds a lanthanide's 4f shell in the core, it uses pslibrary's PAW files with an added f projector. That projector was set by agreement with VASP, so a repeat in VASP isn't wholly independent. "}, "run_times": ["melt and quench of 2 cells with the learned potential PET-MAD, 64 runs (166 atoms): 2,256 to 5,454 s each on 4 vCPUs (AMD EPYC, Intel Xeon).", "r²SCAN relaxation in our DFT code, 128 runs (166 atoms): 138 to 1,035 s each on 16 vCPUs (AMD EPYC, Intel Xeon).", "HSE06 single point in our DFT code, 4 runs (166 atoms): 427 to 1,024 s each on 16 vCPUs (AMD EPYC, Intel Xeon)."]}